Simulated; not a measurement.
{"material": "Pb(111) on IrSi(010) (MnP structure)", "family": "metal films on silicides and a germanide", "design": {"metal": "Pb(111)", "substrate": "IrSi(010)"}, "interface": "Pb(111) on IrSi(010) (MnP structure)", "metal_structure": "fcc", "model": "A clean film on a clean face, at 0 K. It is strained to a common cell with at least six of its atoms to a layer, and never to a smaller one or a multiple of that, even where the two lattices match, so it usually meets the face at many different sites. The work of adhesion is the work to part them, or twice the metal's surface energy if that is less. The contact angle follows from it by the Young–Dupré equation.", "method": "r²SCAN+rVV10 with PAW at 450 eV, in the DFT code. The learned potential PET-MAD searched for the face's reconstruction and the film's placing, and DFT relaxed the lowest that it found, with the ceramic's lower half held and the film's outer layers rigid. There is no dipole correction. Each material's crystal and surface energy, and an insulator's band edges, were calculated once beforehand, and aren't among this design's timed runs.", "check_against_measurements": {"summary": "No measurement of wetting was found for these crystals, so the values are unchecked. On insulating oxides and halides, the same method's changes were 0.73 J/m² off, against 0.84 for predicting none.", "properties": {}}, "work_of_adhesion_J_per_m2": 0.93, "work_to_part_J_per_m2": 1.8, "work_to_part_before_sides_relax_J_per_m2": 2.12, "work_to_part_by_PET_MAD_J_per_m2": 1.36, "given_back_as_sides_relax_J_per_m2": {"film": 0.21, "ceramic": 0.1}, "contact_angle_degrees": 0, "metal_surface_energy_J_per_m2": 0.47, "ceramic_surface_energy_mean_of_both_faces_J_per_m2": 2.35, "first_layer_above_highest_ceramic_atom_angstrom": 2.3, "first_layer_to_nearest_ceramic_atom": {"Pb–Ir": {"least_angstrom": 2.72, "mean_angstrom": 3.12, "film_atoms": 10, "film_atoms_near_the_least": 6, "near_means_within_angstrom": 0.35}, "Pb–Si": {"least_angstrom": 2.76, "mean_angstrom": 3.04, "film_atoms": 10, "film_atoms_near_the_least": 6, "near_means_within_angstrom": 0.35}}, "in_the_top_angstrom_of_a_cell_of_the_bare_face": "2 Si and 2 Ir", "area_angstrom2": 104.1, "film_principal_strains": [0.033, -0.0518], "angle_as_laid_between_film_shortest_in_plane_bond_and_face_shortest_repeat_degrees": 0.0, "k_mesh": [4, 2, 1], "crystals": ["IrSi is indexed in Pnma, with a = 5.536 Å, b = 3.232 Å, c = 6.268 Å, as DFT relaxed it. It started from the Crystallography Open Database's entry 1527672, which PET-MAD relaxed first."], "structure_relaxed_by_PET_MAD": {"cell_angstrom": [[-6.268, 0.0, 0.0], [0.0, -16.608, 0.0], [0.0, 0.0, 30.365]], "elements": ["Ir", "Ir", "Ir", "Ir", "Ir", "Ir", "Si", "Si", "Si", "Si", "Si", "Si", "Ir", "Ir", "Ir", "Ir", "Ir", "Ir", "Si", "Si", "Si", "Si", "Si", "Si", "Ir", "Ir", "Ir", "Ir", "Ir", "Ir", "Si", "Si", "Si", "Si", "Si", "Si", "Ir", "Ir", "Ir", "Ir", "Ir", "Ir", "Si", "Si", "Si", "Si", "Si", "Si", "Ir", "Ir", "Ir", "Ir", "Ir", "Ir", "Si", "Si", "Si", "Si", "Si", "Si", "Ir", "Ir", "Ir", "Ir", "Ir", "Ir", "Si", "Si", "Si", "Si", "Si", "Si", "Pb", "Pb", "Pb", "Pb", "Pb", "Pb", "Pb", "Pb", "Pb", "Pb", "Pb", "Pb", "Pb", "Pb", "Pb", "Pb", "Pb", "Pb", "Pb", "Pb", "Pb", "Pb", "Pb", "Pb", "Pb", "Pb", "Pb", "Pb", "Pb", "Pb", "Pb", "Pb", "Pb", "Pb", "Pb", "Pb", "Pb", "Pb", "Pb", "Pb"], "positions_angstrom": [[-4.977, -10.977, 5.599], [-4.977, -5.441, 5.599], [-4.977, -16.513, 5.599], [-4.422, -8.209, 5.599], [-4.422, -2.673, 5.599], [-4.422, -13.745, 5.599], [-2.867, -10.032, 5.5], [-2.867, -4.496, 5.5], [-2.867, -15.568, 5.5], [-0.264, -7.264, 5.5], [-0.264, -1.728, 5.5], [-0.264, -12.8, 5.5], [-1.307, -5.526, 6.941], [-1.307, -16.598, 6.941], [-1.307, -11.062, 6.941], [-1.824, -8.294, 6.94], [-1.824, -2.758, 6.94], [-1.824, -13.83, 6.94], [-3.515, -6.54, 7.017], [-3.515, -1.004, 7.017], [-3.515, -12.076, 7.017], [-5.884, -9.307, 7.016], [-5.884, -3.772, 7.016], [-5.884, -14.843, 7.016], [-4.983, -11.062, 8.648], [-4.983, -5.526, 8.648], [-4.983, -16.598, 8.648], [-4.418, -8.294, 8.648], [-4.418, -2.758, 8.648], [-4.418, -13.83, 8.648], [-2.742, -10.068, 8.648], [-2.742, -4.532, 8.648], [-2.742, -15.604, 8.648], [-0.392, -7.3, 8.648], [-0.392, -1.764, 8.648], [-0.392, -12.836, 8.648], [-1.293, -5.526, 10.285], [-1.288, 0.006, 10.249], [-1.289, -11.06, 10.27], [-1.838, -8.29, 10.298], [-1.827, -2.767, 10.269], [-1.85, -13.823, 10.27], [-3.556, -6.549, 10.288], [-3.53, -1.033, 10.25], [-3.56, -12.07, 10.284], [-5.84, -9.308, 10.296], [-5.838, -3.796, 10.278], [-5.858, -14.84, 10.266], [-4.944, -11.104, 12.004], [-4.938, -5.562, 11.992], [-4.963, -0.04, 11.899], [-4.461, -8.324, 12.006], [-4.43, -2.81, 11.971], [-4.458, -13.86, 11.962], [-2.741, -10.065, 11.945], [-2.68, -4.515, 11.985], [-2.751, -15.574, 11.876], [-0.411, -7.266, 11.968], [-0.399, -1.778, 11.923], [-0.403, -12.823, 11.928], [-1.252, -5.605, 13.549], [-1.29, -0.09, 13.341], [-1.288, -11.174, 13.408], [-1.897, -8.377, 13.464], [-1.819, -2.836, 13.513], [-1.892, -13.935, 13.434], [-3.44, -6.532, 13.518], [-3.475, -1.052, 13.428], [-3.479, -12.121, 13.567], [-5.99, -9.369, 13.468], [-5.909, -3.786, 13.511], [-5.968, -14.922, 13.415], [-10.606, -2.138, 15.883], [-7.318, -0.955, 15.955], [-11.103, -5.446, 15.785], [-8.019, -4.214, 16.042], [-10.38, -8.798, 15.538], [-7.27, -7.498, 15.965], [-10.663, -11.998, 16.285], [-7.485, -10.804, 16.15], [-10.01, -15.226, 15.334], [-6.962, -14.052, 16.033], [-6.126, -2.385, 19.059], [-9.31, -0.749, 18.748], [-6.088, -5.686, 19.043], [-9.287, -4.06, 19.194], [-6.147, -9.003, 19.041], [-9.341, -7.365, 18.687], [-6.223, -12.355, 19.169], [-9.34, -10.651, 19.101], [-6.159, -15.693, 19.048], [-9.393, -14.026, 18.705], [-7.979, -2.353, 22.005], [-4.845, -0.692, 22.005], [-7.979, -5.675, 22.005], [-4.845, -4.014, 22.005], [-7.979, -8.996, 22.005], [-4.845, -7.336, 22.005], [-7.979, -12.318, 22.005], [-4.845, -10.657, 22.005], [-7.979, -15.639, 22.005], [-4.845, -13.979, 22.005], [-10.068, -2.353, 24.865], [-6.934, -0.692, 24.865], [-10.068, -5.675, 24.865], [-6.934, -4.014, 24.865], [-10.068, -8.996, 24.865], [-6.934, -7.336, 24.865], [-10.068, -12.318, 24.865], [-6.934, -10.657, 24.865], [-10.068, -15.64, 24.865], [-6.934, -13.979, 24.865]]}, "structure_relaxed_by_DFT": {"cell_angstrom": [[-6.268, 0.0, 0.0], [0.0, -16.608, 0.0], [0.0, 0.0, 30.365]], "elements": ["Ir", "Ir", "Ir", "Ir", "Ir", "Ir", "Si", "Si", "Si", "Si", "Si", "Si", "Ir", "Ir", "Ir", "Ir", "Ir", "Ir", "Si", "Si", "Si", "Si", "Si", "Si", "Ir", "Ir", "Ir", "Ir", "Ir", "Ir", "Si", "Si", "Si", "Si", "Si", "Si", "Ir", "Ir", "Ir", "Ir", "Ir", "Ir", "Si", "Si", "Si", "Si", "Si", "Si", "Ir", "Ir", "Ir", "Ir", "Ir", "Ir", "Si", "Si", "Si", "Si", "Si", "Si", "Ir", "Ir", "Ir", "Ir", "Ir", "Ir", "Si", "Si", "Si", "Si", "Si", "Si", "Pb", "Pb", "Pb", "Pb", "Pb", "Pb", "Pb", "Pb", "Pb", "Pb", "Pb", "Pb", "Pb", "Pb", "Pb", "Pb", "Pb", "Pb", "Pb", "Pb", "Pb", "Pb", "Pb", "Pb", "Pb", "Pb", "Pb", "Pb", "Pb", "Pb", "Pb", "Pb", "Pb", "Pb", "Pb", "Pb", "Pb", "Pb", "Pb", "Pb"], "positions_angstrom": [[-4.977, -10.977, 5.599], [-4.977, -5.441, 5.599], [-4.977, -16.513, 5.599], [-4.422, -8.209, 5.599], [-4.422, -2.673, 5.599], [-4.422, -13.745, 5.599], [-2.867, -10.032, 5.5], [-2.867, -4.496, 5.5], [-2.867, -15.568, 5.5], [-0.264, -7.264, 5.5], [-0.264, -1.728, 5.5], [-0.264, -12.8, 5.5], [-1.307, -5.526, 6.941], [-1.307, -16.598, 6.941], [-1.307, -11.062, 6.941], [-1.824, -8.294, 6.94], [-1.824, -2.758, 6.94], [-1.824, -13.83, 6.94], [-3.515, -6.54, 7.017], [-3.515, -1.004, 7.017], [-3.515, -12.076, 7.017], [-5.884, -9.307, 7.016], [-5.884, -3.772, 7.016], [-5.884, -14.843, 7.016], [-4.983, -11.062, 8.648], [-4.983, -5.526, 8.648], [-4.983, -16.598, 8.648], [-4.418, -8.294, 8.648], [-4.418, -2.758, 8.648], [-4.418, -13.83, 8.648], [-2.742, -10.068, 8.648], [-2.742, -4.532, 8.648], [-2.742, -15.604, 8.648], [-0.392, -7.3, 8.648], [-0.392, -1.764, 8.648], [-0.392, -12.836, 8.648], [-1.264, -5.562, 10.276], [-1.267, -0.031, 10.248], [-1.264, -11.098, 10.263], [-1.869, -8.33, 10.275], [-1.845, -2.803, 10.269], [-1.871, -13.863, 10.248], [-3.516, -6.539, 10.247], [-3.494, -1.036, 10.204], [-3.516, -12.071, 10.237], [-5.884, -9.309, 10.242], [-5.87, -3.799, 10.233], [-5.894, -14.84, 10.216], [-4.962, -11.074, 11.894], [-4.951, -5.53, 11.901], [-4.974, -0.001, 11.788], [-4.448, -8.294, 11.88], [-4.401, -2.773, 11.861], [-4.444, -13.833, 11.858], [-2.776, -10.078, 11.88], [-2.724, -4.538, 11.925], [-2.79, -15.587, 11.815], [-0.377, -7.292, 11.898], [-0.342, -1.799, 11.856], [-0.372, -12.854, 11.873], [-1.24, -5.604, 13.416], [-1.274, -0.088, 13.209], [-1.273, -11.168, 13.29], [-1.903, -8.376, 13.342], [-1.819, -2.821, 13.399], [-1.896, -13.943, 13.332], [-3.455, -6.547, 13.455], [-3.487, -1.032, 13.362], [-3.475, -12.131, 13.46], [-5.955, -9.367, 13.401], [-5.881, -3.792, 13.441], [-5.926, -14.931, 13.372], [-10.501, -2.226, 15.736], [-7.177, -1.072, 15.715], [-11.075, -5.469, 15.71], [-8.0, -4.285, 15.886], [-10.376, -8.78, 15.496], [-7.182, -7.531, 15.782], [-10.686, -11.998, 16.071], [-7.533, -10.801, 15.998], [-9.97, -15.287, 15.291], [-6.922, -14.039, 15.885], [-6.007, -2.322, 18.718], [-9.213, -0.676, 18.388], [-5.964, -5.636, 18.838], [-9.235, -4.005, 18.964], [-6.024, -8.969, 18.758], [-9.295, -7.313, 18.377], [-6.078, -12.3, 18.938], [-9.285, -10.572, 18.87], [-5.995, -15.649, 18.85], [-9.305, -13.955, 18.441], [-8.106, -2.347, 21.665], [-4.972, -0.686, 21.665], [-8.106, -5.668, 21.665], [-4.972, -4.007, 21.665], [-8.106, -8.99, 21.665], [-4.972, -7.329, 21.665], [-8.106, -12.311, 21.665], [-4.972, -10.651, 21.665], [-8.106, -15.633, 21.665], [-4.972, -13.972, 21.665], [-10.195, -2.347, 24.525], [-7.062, -0.686, 24.525], [-10.195, -5.668, 24.525], [-7.062, -4.008, 24.525], [-10.195, -8.99, 24.525], [-7.062, -7.329, 24.525], [-10.195, -12.311, 24.525], [-7.062, -10.651, 24.525], [-10.195, -15.633, 24.525], [-7.062, -13.972, 24.525]]}, "work_of_adhesion_is_capped": "The calculated work to part is larger than the metal's own work of cohesion, so the work of adhesion is the latter. The work to part is the interface's, and a margin of under about 0.1 J/m² doesn't settle which would break first.", "run_times": ["search of a film's placings with PET-MAD (112 atoms): 59 s on 16 vCPUs (Intel Xeon).", "r²SCAN+rVV10 relaxation of a slab, 5 runs (40 to 112 atoms): 31 to 316 s each on 16 vCPUs (AMD EPYC)."]}